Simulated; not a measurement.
{"title": "Diffusion of Os through W₂C, by W vacancies", "series": ["Guests in W₂C, on the W site", "Os in conducting carbides, on a metal's site"], "method": "Plane-wave PAW DFT in our DFT code, in a neutral periodic cell of the ideal crystal, of fixed size, at 0 K, with no zero-point energy or spin–orbit coupling. The learned potential PET-OMat-S 1.0 proposed starting structures, and gives none of the values. r²SCAN relaxed them with quicker settings: a 2×2×2 k-mesh, a smearing of 0.2 eV, coarser grids, larger cores for a host's late metals, and plane waves that fade out around 390 eV. r²SCAN's energies are single points at those structures, on a 6×6×6 mesh (interpolated from a coarser one) with that cutoff at 570 eV and a search for lower electronic and magnetic states, and are extrapolated from a smearing of 0.1 eV to none. PBEsol, RPBE and optB86b-vdW gave single points on the coarse mesh, with spin only where r²SCAN has moments and with those structures stretched to each one's own lattice, and take r²SCAN's correction for the mesh.", "search": "The potential found 27 forms and tried 120 paths between them. r²SCAN then made 15 relaxations, screened the saddles that could matter by single points, and made 17 climbing-image elastic bands, from bent starts. No saddle's vibrations were calculated. The search allows one vacancy, within 5.3 Å of the guest, and at most one host atom on a wrong site, so it leaves out clusters of vacancies. This is diffusion through the perfect lattice, while in a real film grain boundaries are often much faster.", "definitions": "The migration barrier is the highest saddle of the lowest path found on which the guest can travel without end, over the defect's lowest form. The pair has to travel as a whole, so the vacancy must also get round the guest, or leave it and come back. A binding energy is positive where the two attract. The activation energies are the highest saddle over the lone guest on its site, with and without the cost of making the vacancy, and hold at low temperature while few guests are paired. But where a vacancy costs less than the binding energy, most guests on these sites are paired in equilibrium, so the one with equilibrium vacancies counts from the pair, and equals the migration barrier. Clusters aren't allowed for. A guest that prefers another sort of site has to pay that difference too. A removed host atom goes to a reservoir at either of two limits. Each is where the host meets that pure element (body-centred cubic W; diamond) or, if that comes first, where the other element's vacancies cost nothing. Each method has its own limits, which are named as in r²SCAN. These are outer bounds, which ignore antisites, the host's other compounds and any that the guest would form. A relaxation volume is by how much the defect would swell the crystal at a fixed shape (which the bulk modulus also assumes), and directions are on the conventional cell's three axes.", "known_errors": "Against measurements, the main method's activation energies with equilibrium vacancies, taken at a pure element's chemical potential or midway between the two and not at these records' narrower limits, were 51% off on average (2.25 eV, and at worst 101% too high, for Mo in MoSi₂) for 10 cases in TiC, ZrC, NbC, NiAl, MoSi₂, TiSi₂, CoSi₂ and TiN, and 9 were too high. That misses our mark for the values. The other functionals erred alike. The cell's size and the search's limits explain a part. The rest, which wasn't tested, is probably that real samples are off stoichiometry, and diffuse by clusters of defects or along boundaries. So diffusion in a real film may be many decades faster. The barrier wasn't checked apart from the other terms. In tests, a final mesh 1.6 times as dense moved 9 barriers by 0.01 eV on average (0.4% of their size, and 0.03 eV at most), and 21 vacancies' formation energies by 0.03 eV on average (1.4% of their size, and 0.13 eV at most). Cells of twice the size moved 14 barriers by 0.09 eV on average (3.0% of their size, and 0.39 eV at most), and 12 vacancies' formation energies by 0.07 eV on average (2.3% of their size, and 0.29 eV at most). VASP in our DFT code's place moved 7 barriers by 0.01 eV on average (0.3% of their size, and 0.02 eV at most), and 4 vacancies' formation energies by 0.01 eV on average (0.3% of their size, and 0.02 eV at most). The search can miss a lower path or form. Of 53 routes that a test searched again, twice as hard and with other potentials, 4 ended with a saddle or a resting form over 0.1 eV lower, and 2 with one that much higher, by up to 23% of the barrier. Binding energies are less sure in proportion. The denser mesh moved 7 of them by 0.03 eV on average (9% of their size, and 0.06 eV at most), and the larger cells moved 10 by 0.04 eV (10%, and 0.14 eV at most).", "host": {"name": "W₂C", "structure": "ε-Fe₂N type, a hexagonal metal with half its octahedral holes filled", "space_group": "P-31m (162)", "r²SCAN lattice constants, Å": [5.226, 5.226, 4.745], "r²SCAN bulk modulus, GPa": 352, "supercell": "108 sites, at least 11.48 Å from their images", "formation energy, eV per atom": {"r²SCAN": -0.03, "PBEsol": -0.08, "RPBE": -0.05, "optB86b-vdW": -0.07}, "r²SCAN mean Bader charges, e": {"W": 0.89, "C": -1.78}, "r²SCAN chemical potentials, in eV from the pure elements'": {"W-rich": {"W": 0.0, "C": -0.08}, "C-rich": {"W": -0.04, "C": 0.0}}}, "values": {"migration barrier, eV": {"r²SCAN": 2.93, "PBEsol": 2.91, "RPBE": 2.88, "optB86b-vdW": 2.81}, "vacancy's formation energy, eV": {"against pure W": {"r²SCAN": 1.42, "PBEsol": 1.88, "RPBE": 1.39, "optB86b-vdW": 1.72}, "W-rich": {"r²SCAN": 1.42, "PBEsol": 1.87, "RPBE": 1.37, "optB86b-vdW": 1.7}, "C-rich": {"r²SCAN": 1.38, "PBEsol": 1.76, "RPBE": 1.31, "optB86b-vdW": 1.62}}, "activation energy with equilibrium vacancies, eV": {"W-rich": {"r²SCAN": 3.9, "PBEsol": 4.39, "RPBE": 3.86, "optB86b-vdW": 4.13}, "C-rich": {"r²SCAN": 3.86, "PBEsol": 4.28, "RPBE": 3.81, "optB86b-vdW": 4.05}}, "binding energy of the lowest pair, eV": {"r²SCAN": 0.44, "PBEsol": 0.39, "RPBE": 0.39, "optB86b-vdW": 0.38}, "activation energy at a fixed concentration of vacancies, eV": {"r²SCAN": 2.48, "PBEsol": 2.52, "RPBE": 2.5, "optB86b-vdW": 2.43}, "r²SCAN binding energy of a pair 5.2 Å apart, partly with the quicker settings, eV": -0.02, "the path's highest hop that moves the guest": {"in which": "the guest moves 3.01 Å", "its top over the lowest pair, eV": {"r²SCAN": 2.57, "PBEsol": 2.57, "RPBE": 2.54, "optB86b-vdW": 2.47}}, "directions": "That barrier is for travel along [0 0 1] or any equivalent. A vacancy that goes further than 5.3 Å from the guest wasn't tried, and might open more directions at that barrier.", "migration barrier in all three dimensions (an upper bound), eV": {"r²SCAN": 3.15, "PBEsol": 3.24, "RPBE": 3.08, "optB86b-vdW": 3.09}, "agreement": "r²SCAN, PBEsol, RPBE and optB86b-vdW put the migration barrier from 2.81 to 2.93 eV, a spread of 4% of r²SCAN's value."}, "rates": {"about": "Each is log₁₀ of a rate in s⁻¹, as ν exp(−E/kT) with that functional's energy. ν is 2.7 THz, the frequency in a sine-shaped well of the limiting hop's r²SCAN height, length and mass. That leaves out the entropy and the number of equivalent hops, which can add two or more decades, and an error of 0.1 eV is 0.75 decades at 400 °C.", "one pair's passages over the highest saddle": {"100 °C": {"r²SCAN": -27.1, "PBEsol": -26.8, "RPBE": -26.5, "optB86b-vdW": -25.5}, "400 °C": {"r²SCAN": -9.5, "PBEsol": -9.3, "RPBE": -9.1, "optB86b-vdW": -8.6}, "800 °C": {"r²SCAN": -1.3, "PBEsol": -1.2, "RPBE": -1.1, "optB86b-vdW": -0.7}}}, "the lowest form, in r²SCAN": {"form": "The guest is on a site of W, 0.19 Å from its centre. Empty site: W (3.1 Å from the guest).", "guest's nearest atoms' distances, Å": {"C": [2.05, 2.09, 2.09]}, "guest's Bader charge, e": -0.01, "guest's Bader volume, Å³": 17.3, "guest's moment, μB": 0.0, "relaxation volume, Å³": -5.0, "atoms around the guest (x y z from it, Å)": "C -0.76 -1.32 1.37; C 1.80 0.13 -1.06; C -0.79 1.62 -1.06; W -2.48 -1.38 0.13; W 0.05 -2.84 0.13; W -1.70 0.16 -2.31; W 0.99 -1.39 -2.31; W -2.47 1.61 0.16; W 0.96 1.66 -2.25; W 2.63 -1.33 0.16; W -1.65 0.20 2.49; W 1.00 -1.34 2.49; W 0.14 3.12 0.14; W 2.63 1.69 0.14"}, "the highest saddle, in r²SCAN": {"on a hop in which": "an atom of W moves 2.98 Å", "that atom's nearest atoms' distances, Å": {"C": [2.08, 2.08, 2.35, 2.48], "W": [2.6], "Os": [2.64]}, "guest's nearest atoms' distances, Å": {"C": [2.09, 2.13, 2.16], "W": [2.64]}, "guest's Bader charge, e": -0.16, "guest's Bader volume, Å³": 15.8, "guest's moment, μB": 0.0, "relaxation volume, Å³": -4.6, "atoms around the guest (x y z from it, Å)": "C 1.61 -0.21 -1.32; C -1.06 1.20 -1.40; C -1.10 -1.69 0.78; W -2.01 -1.35 -1.06; W 0.75 1.39 2.28; W -0.19 2.78 -0.12; W 2.48 1.34 -0.14; W 0.62 -1.72 2.19; W -1.94 -0.30 2.13; W 0.74 1.32 -2.48; W 2.42 -1.71 -0.11; W 0.63 -1.68 -2.45; W -2.78 1.32 -0.24; W -0.13 -3.37 -0.07; C 1.58 2.83 1.03"}, "path": {"about": "Energies here are r²SCAN's with the quicker settings, over form A, which is the lowest with the final ones. These hops can be repeated without end, and each round advances the guest by 4.75 Å along [0 0 1] on average.", "forms": {"A": {"energy, eV": 0.0, "form": "The guest is on a site of W, 0.19 Å from its centre. Empty site: W (3.1 Å from the guest)."}, "B": {"energy, eV": 0.12, "form": "The guest is on a site of W, 0.14 Å from its centre. Empty site: W (4.1 Å from the guest)."}, "C": {"energy, eV": 0.39, "form": "The guest is on a site of W, 0.06 Å from its centre. Empty site: W (3.0 Å from the guest)."}, "D": {"energy, eV": 0.36, "form": "The guest is on a site of W, 0.13 Å from its centre. Empty site: W (3.0 Å from the guest)."}, "E": {"energy, eV": 0.3, "form": "The guest is on a site of W, 0.18 Å from its centre. Empty site: W (2.9 Å from the guest)."}}, "hops": [{"from": "B", "to": "C", "in which": "an atom of W moves 2.79 Å", "top, eV": 2.33}, {"from": "C", "to": "D", "in which": "an atom of W moves 2.98 Å", "top, eV": 2.89}, {"from": "D", "to": "D", "in which": "the guest moves 3.01 Å", "top, eV": 2.57}, {"from": "D", "to": "C", "in which": "an atom of W moves 2.98 Å", "top, eV": 2.89}, {"from": "C", "to": "E", "in which": "an atom of W moves 2.8 Å", "top, eV": 2.35}, {"from": "E", "to": "E", "in which": "the guest moves 2.81 Å", "top, eV": 1.74}, {"from": "E", "to": "C", "in which": "an atom of W moves 2.8 Å", "top, eV": 2.35}, {"from": "C", "to": "B", "in which": "an atom of W moves 2.79 Å", "top, eV": 2.33}]}, "run_times": ["r²SCAN relaxation of the perfect supercell, in our DFT code (108 atoms): 67 s on 16 vCPUs (AMD EPYC).", "r²SCAN single points at the full cutoff, on the fine mesh with a search for lower electronic states, and on the coarse mesh, in our DFT code, 2 runs (107 to 108 atoms): 456 to 607 s each on 32 vCPUs (AMD EPYC).", "single points in PBEsol, RPBE, optB86b-vdW, in our DFT code, 2 runs (107 to 108 atoms): 149 to 193 s each on 8 vCPUs (AMD EPYC, Intel Xeon).", "relaxations of a reference crystal or molecule in each functional, in our DFT code, 8 runs (1 to 9 atoms): 9 to 87 s each on 8 vCPUs (AMD EPYC, Intel Xeon).", "a search for forms and paths with the learned potential PET-OMat-S 1.0, which only proposes structures (107 atoms): 754 s on 8 vCPUs (AMD EPYC).", "a stretch of the search for the lowest path, which is many r²SCAN relaxations and elastic bands, in our DFT code (107 atoms): 343 s on one H100.", "r²SCAN single points at the full cutoff, on the fine mesh with a search for lower electronic states, and on the coarse mesh, in our DFT code, 6 runs (107 to 108 atoms): 39 to 46 s each on one H100.", "single points in PBEsol, RPBE, optB86b-vdW, in our DFT code, 2 runs (107 to 108 atoms): 11 to 51 s each on one H100.", "a search for single sites' forms with the learned potential PET-OMat-S 1.0, which only proposes structures, 2 runs (107 to 108 atoms): 47 to 412 s each on 4 vCPUs (AMD EPYC, Intel Xeon).", "r²SCAN relaxations of one site, in our DFT code, 2 runs (107 to 108 atoms): 230 to 577 s each on 8 vCPUs (AMD EPYC, AMD EPYC 9755)."]}